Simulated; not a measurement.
{"formula": "Mg", "space_group": "P6_3/mmc", "property": "the optical frequencies, with the atoms that move in each", "method": {"name": "lattice dynamics at Γ, starting from the crystal as relaxed in BLYP", "program": "our DFT code", "run_in": "BLYP", "as_run": ["Our DFT code calculated the vibrations at Γ by perturbation theory in BLYP, for the relaxed crystal."], "in_general": "The harmonic frequencies at the zone centre of the primitive cell are calculated in the ground state's own method and magnetic order, for a metal or an insulator. They leave out the longitudinal shift, anharmonicity and the rest of the zone, so they can't show that a crystal is stable. Against 15 or more crystals' measurements, r²SCAN's and HSE06's highest frequency was typically 2 or 3% off, more if soft. Our DFT code gives the force constants, or VASP the forces on displaced atoms, from which our own scripts take them. The scripts impose the crystal's symmetry and the acoustic sum rule, and find the modes."}, "notes": ["Our DFT code calculated the vibrations at Γ by perturbation theory in BLYP, for the relaxed crystal."], "values": {"lowest_optical_vibration_at_Γ_in_cm⁻¹": 114, "highest_vibration_at_Γ_without_the_longitudinal_shift_in_cm⁻¹": 221}, "structure": {"cell": {"a": 3.218, "c": 5.231}, "sites": [["Mg", "2c", "1/3", "2/3", 0.25]], "relaxed_in": "BLYP", "starting_structure": "a measured one from the Crystallography Open Database"}, "notes_on_the_results": {"notes": ["Optical vibrations at Γ in cm⁻¹: 114 (×2), 221.", "The root mean square of all the frequencies at Γ, with the three acoustic ones as zero, is 112 cm⁻¹."]}, "run_times": {"this_calculation": ["Our DFT code, BLYP DFPT Γ-point phonons with their ground state (2 atoms, 5,200 k-points): 8 s on 16 vCPUs (AMD EPYC)."]}}